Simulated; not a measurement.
{"material": "Cmcm TaB(010) on Fm-3m TiN(100)", "family": "joints between two conductors", "design": {"substrate": "TiN", "film": "TaB", "fit": 1}, "method": "One abrupt interface between two stoichiometric slabs in vacuum, at 0 K, with the film strained to the substrate. Indices are on the axes of each space group's standard setting. Each crystal was relaxed beforehand in r²SCAN+rVV10 in VASP. The learned potential PET-MAD ranked its faces and endings, and with D3 chose the arrangement, and but for magnetic metals and some other magnets set the film's thinning and inner displacements and each slab's far face, which DFT holds as they are. r²SCAN+rVV10 in our DFT code (PAW, 480 eV, dipole correction) relaxed up to 6 Å on each side of the interface, and the same atoms of each slab alone, for up to three pairs of endings. The values are those of the pair with the highest work of separation less the cost of its two cuts, which is the potential's less what the bare slabs gain in DFT.", "check_against_measurements": {"summary": "The works were compared with published values for 30 pairs. The 6 pairs of solid elements, whose values rest on estimated surface energies, were 0.27 J/m² off (root mean square), but the 24 of a metal on a carbide, nitride or boride, mostly measured as liquid drops and then raised by 28% (the median by which the solid metals' calculated surface energies exceed their liquids' measured surface tensions), were 1.3 J/m² too high on average, and their differences hardly beat predicting none (1.15 against 1.26 J/m²). The work functions of 41 faces, nearly all of elements, were 0.31 eV off, and 0.11 eV too low on average. Works between other compounds, and the distance, are unchecked. About a fifth of the library was added after this comparison: most of its magnets, ordered alloys and semimetals, every crystal of over 24 atoms, and those with Pr, Nd or a noble gas.", "properties": {"work of separation": {"bar": "missed, with an error in a change of 1.18 J/m², against a bar of 0.45 and 1.44 for predicting no change", "least_change_taken_as_resolved": "1.45 J/m²"}, "contact potential": {"bar": "missed, with an error in a change of 0.41 eV, against a bar of 0.30 and 0.82 for predicting no change", "least_change_taken_as_resolved": "0.45 eV"}}}, "warnings": ["Nothing tests how far the two crystals would react in time, or whether this interface could be grown. Other faces, endings or oxygen contents can give very different values."], "substrate": {"formula": "TiN", "space_group": "Fm-3m", "lattice_lengths_A": [4.233, 4.233, 4.233], "face": "(100)", "cells_in_the_ending": 1, "outer_planes_before_relaxing": "TiN, TiN at 2.1 Å", "on_the_relaxed_bare_face": "each element's outermost atom lies at a depth of 0.0 Å for N and 0.2 Å for Ti", "bare_work_function_eV": 2.81}, "film": {"formula": "TaB", "space_group": "Cmcm", "lattice_lengths_A": [3.273, 8.664, 3.15], "face": "(010)", "cells_in_the_ending": 1, "outer_planes_before_relaxing": "Ta, B at 0.7 Å, B at 1.8 Å, Ta at 2.5 Å", "on_the_relaxed_bare_face": "each element's outermost atom lies at a depth of 0.0 Å for Ta and 0.8 Å for B", "note": "The lattice lengths are the unstrained crystal's, and the bare levels the strained film's.", "bare_work_function_eV": 4.5}, "fit": "8 cells of TaB(010) on 9 of TiN(100), with [10-1] along [011], in 80.6 Å² and 204 atoms; the film is strained by +0.8% and −3.0% in the plane and +0.8% along its normal", "values": {"work_of_separation_J_per_m2": 2.81, "shortest_distance_across_A": 2.25, "contact_potential_eV": 1.68}, "standard_errors": {}, "definitions": {"work_of_separation_J_per_m2": "The energy to part the interface into two relaxed slabs, with the film still strained.", "shortest_distance_across_A": "The shortest distance between an atom of the substrate and one of the film.", "contact_potential_eV": "The film's work function less the substrate's, on the bare faces that join."}, "search": ["the learned potential PET-MAD, with D3's dispersion, relaxed 32 placings of 2 pairs of endings, and has a work of separation of 2.74 J/m² for this one", "TiN ends, before relaxing and in one cell of its face, in TiN, TiN at 2.1 Å", "TaB ends, before relaxing and in one cell of its face, in Ta, B at 0.7 Å, B at 1.8 Å, Ta at 2.5 Å"], "other_endings": ["in the same DFT with TaB ending in B, Ta at 0.7 Å, Ta at 2.5 Å, which ranks 0.75 J/m² behind: contact potential +2.08 eV and work of separation 1.90 J/m², with a bare work function of 4.89 eV for TaB and B–N nearest across (its joined cell's furthest atom, of B, moved 0.70 Å)"], "bonding": "shortest distance across 2.25 Å (Ta–N, the film's atom first); contacts within 1.17 times their covalent radii and 0.7 Å of both atoms' shortest: Ta–N 14.9 per nm² at 2.25–2.59 Å, Ta–Ti 19.8 per nm² at 2.62–3.14 Å", "structure": {"cell_A": [[8.979, 0.0, 0.0], [0.0, 8.979, 0.0], [0.0, 0.0, 38.4]], "symbols": "Ti N Ti N Ti N Ti N Ti N Ti N Ti N Ti N Ti N Ti N Ti N Ti N Ti N Ti N Ti N Ti N Ti N Ti N Ti N Ti N Ti N Ti N Ti N Ti N Ti N Ti N Ti N Ti N Ti N Ti N Ti N Ti N Ti N Ti N Ti N Ti N Ti N Ti N Ti N Ti N Ti N Ti N Ti N Ti N Ti N Ti N Ti N Ti N Ti N Ti N Ti N Ti N Ti N Ti N Ta B B Ta Ta B B Ta Ta B B Ta Ta B B Ta Ta B B Ta Ta B B Ta Ta B B Ta Ta B B Ta Ta B B Ta Ta B B Ta Ta B B Ta Ta B B Ta Ta B B Ta Ta B B Ta Ta B B Ta Ta B B Ta Ta B B Ta Ta B B Ta Ta B B Ta Ta B B Ta Ta B B Ta Ta B B Ta Ta B B Ta Ta B B Ta", "substrate_atoms": 108, "positions_from_the_learned_potential_A": [[1.5, 1.49, 7.32], [0.0, 8.98, 7.14], [8.98, 8.98, 9.32], [1.5, 1.49, 9.3], [1.49, 1.5, 11.4], [8.98, 8.98, 11.43], [0.0, 0.01, 13.54], [1.49, 1.5, 13.54], [1.48, 1.51, 15.68], [8.98, 0.01, 15.62], [8.97, 8.88, 17.64], [1.46, 1.53, 17.99], [1.5, 4.49, 7.32], [0.0, 2.99, 7.14], [8.98, 2.99, 9.32], [1.5, 4.49, 9.3], [1.49, 4.49, 11.4], [8.98, 2.99, 11.43], [8.98, 3.0, 13.57], [1.49, 4.49, 13.54], [1.48, 4.48, 15.68], [0.0, 2.99, 15.7], [0.0, 2.99, 17.76], [1.47, 4.46, 17.94], [1.5, 7.48, 7.32], [0.0, 5.99, 7.14], [8.98, 5.98, 9.32], [1.5, 7.48, 9.3], [1.49, 7.48, 11.4], [8.98, 5.98, 11.43], [8.98, 5.98, 13.54], [1.49, 7.48, 13.52], [1.51, 7.49, 15.65], [0.0, 5.98, 15.62], [0.01, 6.09, 17.64], [1.54, 7.48, 17.82], [4.49, 1.49, 7.32], [2.99, 8.98, 7.14], [2.99, 8.98, 9.32], [4.49, 1.49, 9.3], [4.49, 1.5, 11.4], [2.99, 8.98, 11.43], [2.98, 0.01, 13.52], [4.49, 1.5, 13.52], [4.49, 1.49, 15.65], [2.99, 0.01, 15.62], [2.98, 0.01, 17.67], [4.49, 1.45, 17.82], [4.49, 4.49, 7.32], [2.99, 2.99, 7.14], [2.99, 2.99, 9.32], [4.49, 4.49, 9.3], [4.49, 4.49, 11.4], [2.99, 2.99, 11.43], [2.98, 2.99, 13.54], [4.49, 4.49, 13.52], [4.49, 4.5, 15.65], [2.99, 2.99, 15.62], [3.09, 3.0, 17.64], [4.49, 4.54, 17.81], [4.49, 7.48, 7.32], [2.99, 5.99, 7.14], [2.99, 5.98, 9.32], [4.49, 7.48, 9.3], [4.49, 7.48, 11.4], [2.99, 5.98, 11.43], [2.99, 5.98, 13.52], [4.49, 7.48, 13.48], [4.49, 7.48, 15.57], [2.99, 5.98, 15.61], [2.98, 5.98, 17.65], [4.49, 7.48, 17.52], [7.48, 1.49, 7.32], [5.99, 8.98, 7.14], [5.98, 8.98, 9.32], [7.48, 1.49, 9.3], [7.48, 1.5, 11.4], [5.99, 8.98, 11.43], [5.99, 0.01, 13.52], [7.49, 1.5, 13.54], [7.5, 1.51, 15.67], [5.99, 0.01, 15.61], [6.0, 0.01, 17.65], [7.51, 1.53, 17.94], [7.48, 4.49, 7.32], [5.99, 2.99, 7.14], [5.98, 2.99, 9.32], [7.48, 4.49, 9.3], [7.48, 4.49, 11.4], [5.99, 2.99, 11.43], [5.99, 2.99, 13.54], [7.48, 4.49, 13.54], [7.5, 4.48, 15.68], [5.99, 2.99, 15.62], [5.88, 2.99, 17.64], [7.52, 4.45, 17.98], [7.48, 7.48, 7.32], [5.99, 5.99, 7.14], [5.98, 5.98, 9.32], [7.48, 7.48, 9.3], [7.48, 7.48, 11.4], [5.99, 5.98, 11.43], [5.99, 5.98, 13.52], [7.49, 7.48, 13.52], [7.47, 7.48, 15.65], [5.99, 5.98, 15.61], [5.99, 5.99, 17.66], [7.44, 7.48, 17.82], [7.86, 8.59, 31.26], [7.87, 6.35, 30.48], [0.01, 7.47, 29.51], [0.01, 5.23, 28.74], [0.01, 7.47, 26.94], [0.01, 5.23, 26.2], [7.87, 8.59, 25.15], [7.86, 6.35, 24.41], [7.86, 8.59, 22.59], [7.87, 6.35, 21.83], [0.01, 7.47, 20.87], [8.97, 5.11, 20.07], [3.37, 8.59, 31.26], [3.38, 6.35, 30.48], [4.5, 7.47, 29.51], [4.5, 5.23, 28.74], [4.5, 7.47, 26.94], [4.5, 5.23, 26.2], [3.38, 8.59, 25.15], [3.38, 6.35, 24.4], [3.38, 8.59, 22.56], [3.38, 6.35, 21.78], [4.5, 7.47, 20.77], [4.49, 5.13, 19.99], [5.62, 6.35, 31.26], [5.62, 4.1, 30.48], [6.74, 5.23, 29.51], [6.74, 2.98, 28.74], [6.74, 5.23, 26.94], [6.74, 2.98, 26.2], [5.62, 6.35, 25.15], [5.62, 4.11, 24.41], [5.61, 6.36, 22.56], [5.62, 4.1, 21.83], [6.74, 5.23, 20.86], [6.86, 3.0, 20.07], [7.86, 4.1, 31.26], [7.87, 1.86, 30.48], [0.01, 2.98, 29.51], [0.01, 0.74, 28.74], [0.01, 2.98, 26.94], [0.01, 0.74, 26.2], [7.87, 4.11, 25.15], [7.86, 1.86, 24.42], [7.86, 4.11, 22.62], [7.86, 1.85, 21.89], [0.01, 2.98, 20.94], [0.03, 0.85, 20.07], [1.13, 6.35, 31.26], [1.13, 4.1, 30.48], [2.25, 5.23, 29.51], [2.25, 2.98, 28.74], [2.25, 5.23, 26.94], [2.25, 2.98, 26.2], [1.13, 6.35, 25.15], [1.13, 4.11, 24.42], [1.13, 6.35, 22.59], [1.14, 4.11, 21.89], [2.25, 5.22, 20.86], [2.14, 2.96, 20.07], [3.37, 4.1, 31.26], [3.38, 1.86, 30.48], [4.5, 2.98, 29.51], [4.5, 0.74, 28.74], [4.5, 2.98, 26.94], [4.5, 0.74, 26.2], [3.38, 4.11, 25.15], [3.38, 1.86, 24.41], [3.38, 4.1, 22.59], [3.37, 1.86, 21.83], [4.5, 2.98, 20.87], [4.5, 0.83, 19.99], [5.62, 1.86, 31.26], [5.62, 8.59, 30.48], [6.74, 0.74, 29.51], [6.74, 7.47, 28.74], [6.74, 0.74, 26.94], [6.74, 7.47, 26.2], [5.62, 1.86, 25.15], [5.62, 8.59, 24.4], [5.61, 1.86, 22.59], [5.62, 8.59, 21.78], [6.75, 0.74, 20.86], [6.84, 7.48, 19.99], [1.13, 1.86, 31.26], [1.13, 8.59, 30.48], [2.25, 0.74, 29.51], [2.25, 7.47, 28.74], [2.25, 0.74, 26.94], [2.25, 7.47, 26.2], [1.13, 1.86, 25.15], [1.13, 8.59, 24.41], [1.14, 1.85, 22.61], [1.13, 8.6, 21.83], [2.26, 0.73, 20.86], [2.16, 7.47, 19.99]], "relaxed_positions_A": [[1.5, 1.49, 7.32], [0.0, 8.98, 7.14], [8.98, 8.98, 9.32], [1.5, 1.49, 9.3], [1.49, 1.5, 11.4], [8.98, 8.98, 11.43], [0.0, -0.0, 13.54], [1.5, 1.49, 13.52], [1.47, 1.52, 15.63], [8.98, 0.01, 15.61], [8.98, 8.87, 17.63], [1.45, 1.54, 18.01], [1.5, 4.49, 7.32], [0.0, 2.99, 7.14], [8.98, 2.99, 9.32], [1.5, 4.49, 9.3], [1.49, 4.49, 11.4], [8.98, 2.99, 11.43], [8.98, 2.99, 13.57], [1.5, 4.49, 13.52], [1.47, 4.46, 15.63], [-0.0, 2.99, 15.68], [-0.0, 2.99, 17.71], [1.45, 4.44, 18.0], [1.5, 7.48, 7.32], [0.0, 5.99, 7.14], [8.98, 5.98, 9.32], [1.5, 7.48, 9.3], [1.49, 7.48, 11.4], [8.98, 5.98, 11.43], [8.98, 5.99, 13.54], [1.49, 7.48, 13.5], [1.51, 7.48, 15.61], [-0.0, 5.97, 15.61], [0.0, 6.09, 17.63], [1.55, 7.48, 17.82], [4.49, 1.49, 7.32], [2.99, 8.98, 7.14], [2.99, 8.98, 9.32], [4.49, 1.49, 9.3], [4.49, 1.5, 11.4], [2.99, 8.98, 11.43], [2.99, -0.0, 13.52], [4.49, 1.5, 13.5], [4.49, 1.48, 15.61], [2.99, 0.0, 15.6], [2.98, 0.01, 17.64], [4.49, 1.44, 17.82], [4.49, 4.49, 7.32], [2.99, 2.99, 7.14], [2.99, 2.99, 9.32], [4.49, 4.49, 9.3], [4.49, 4.49, 11.4], [2.99, 2.99, 11.43], [2.99, 2.99, 13.54], [4.49, 4.49, 13.5], [4.49, 4.5, 15.61], [2.98, 2.99, 15.61], [3.1, 2.99, 17.63], [4.49, 4.54, 17.82], [4.49, 7.48, 7.32], [2.99, 5.99, 7.14], [2.99, 5.98, 9.32], [4.49, 7.48, 9.3], [4.49, 7.48, 11.4], [2.99, 5.98, 11.43], [2.99, 5.98, 13.52], [4.49, 7.48, 13.48], [4.49, 7.48, 15.58], [2.99, 5.98, 15.6], [2.99, 5.98, 17.62], [4.49, 7.48, 17.57], [7.48, 1.49, 7.32], [5.99, 8.98, 7.14], [5.98, 8.98, 9.32], [7.48, 1.49, 9.3], [7.48, 1.5, 11.4], [5.99, 8.98, 11.43], [5.99, -0.0, 13.52], [7.48, 1.5, 13.52], [7.51, 1.52, 15.63], [5.99, 0.0, 15.6], [5.99, -0.0, 17.62], [7.53, 1.54, 18.01], [7.48, 4.49, 7.32], [5.99, 2.99, 7.14], [5.98, 2.99, 9.32], [7.48, 4.49, 9.3], [7.48, 4.49, 11.4], [5.99, 2.99, 11.43], [5.98, 2.99, 13.54], [7.48, 4.49, 13.52], [7.51, 4.46, 15.63], [6.0, 2.99, 15.61], [5.88, 2.99, 17.63], [7.52, 4.44, 18.0], [7.48, 7.48, 7.32], [5.99, 5.99, 7.14], [5.98, 5.98, 9.32], [7.48, 7.48, 9.3], [7.48, 7.48, 11.4], [5.99, 5.98, 11.43], [5.98, 5.98, 13.52], [7.48, 7.48, 13.5], [7.47, 7.48, 15.61], [5.99, 5.98, 15.6], [5.99, 5.98, 17.63], [7.43, 7.48, 17.82], [7.86, 8.6, 31.31], [7.86, 6.35, 30.52], [0.0, 7.47, 29.55], [0.0, 5.23, 28.79], [0.0, 7.48, 26.98], [0.0, 5.23, 26.24], [7.86, 8.6, 25.19], [7.86, 6.36, 24.45], [7.86, 8.59, 22.6], [7.87, 6.35, 21.8], [0.0, 7.48, 20.85], [8.98, 5.08, 20.04], [3.37, 8.6, 31.31], [3.37, 6.35, 30.52], [4.49, 7.47, 29.55], [4.49, 5.23, 28.79], [4.49, 7.48, 26.98], [4.49, 5.23, 26.24], [3.37, 8.6, 25.19], [3.37, 6.36, 24.44], [3.38, 8.59, 22.59], [3.38, 6.36, 21.79], [4.49, 7.48, 20.79], [4.49, 5.15, 19.99], [5.61, 6.35, 31.31], [5.61, 4.11, 30.52], [6.74, 5.23, 29.55], [6.74, 2.98, 28.79], [6.74, 5.23, 26.98], [6.74, 2.99, 26.24], [5.62, 6.35, 25.19], [5.61, 4.11, 24.45], [5.61, 6.36, 22.59], [5.62, 4.1, 21.8], [6.74, 5.23, 20.86], [6.89, 2.99, 20.04], [7.86, 4.11, 31.31], [7.86, 1.86, 30.52], [0.0, 2.98, 29.55], [0.0, 0.74, 28.79], [0.0, 2.99, 26.98], [0.0, 0.74, 26.24], [7.86, 4.11, 25.19], [7.86, 1.86, 24.46], [7.85, 4.11, 22.65], [7.85, 1.86, 21.91], [0.0, 2.99, 20.99], [0.01, 0.9, 20.04], [1.12, 6.35, 31.31], [1.13, 4.11, 30.52], [2.25, 5.23, 29.55], [2.25, 2.98, 28.79], [2.25, 5.23, 26.98], [2.25, 2.99, 26.24], [1.13, 6.35, 25.19], [1.13, 4.11, 24.46], [1.13, 6.36, 22.6], [1.13, 4.12, 21.91], [2.24, 5.22, 20.87], [2.09, 2.98, 20.04], [3.37, 4.11, 31.31], [3.37, 1.86, 30.52], [4.49, 2.98, 29.55], [4.49, 0.74, 28.79], [4.49, 2.99, 26.98], [4.49, 0.74, 26.24], [3.37, 4.11, 25.19], [3.37, 1.86, 24.45], [3.38, 4.11, 22.6], [3.36, 1.87, 21.8], [4.49, 2.99, 20.85], [4.5, 0.82, 19.99], [5.61, 1.86, 31.31], [5.61, 8.6, 30.52], [6.74, 0.74, 29.55], [6.74, 7.47, 28.79], [6.74, 0.74, 26.98], [6.74, 7.48, 26.24], [5.62, 1.86, 25.19], [5.61, 8.6, 24.44], [5.61, 1.86, 22.6], [5.61, 8.59, 21.79], [6.75, 0.75, 20.87], [6.82, 7.48, 19.99], [1.12, 1.86, 31.31], [1.13, 8.6, 30.52], [2.25, 0.74, 29.55], [2.25, 7.47, 28.79], [2.25, 0.74, 26.98], [2.25, 7.48, 26.24], [1.13, 1.86, 25.19], [1.13, 8.6, 24.45], [1.13, 1.86, 22.65], [1.12, 8.61, 21.8], [2.25, 0.74, 20.86], [2.17, 7.47, 19.99]], "largest_force_eV_per_A": 0.047}, "run_times": ["structure search with the learned potential PET-MAD and D3 (204 atoms): 512 s on 16 vCPUs (AMD EPYC).", "r²SCAN+rVV10 relaxation of a slab in our DFT code, 5 runs (96 to 204 atoms): 59 to 599 s each on 16 vCPUs (AMD EPYC).", "r²SCAN+rVV10 single point of a slab in our DFT code, 5 runs (96 to 204 atoms): 30 to 364 s each on 16 vCPUs (AMD EPYC, Intel Xeon)."]}